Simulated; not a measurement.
{"material": "amorphous SiO₂/largely crystalline HfO₂ with an oxide layer of 50% Ga and 50% Y", "family": "dipole layers between amorphous silica and largely crystalline hafnia", "design": {"dopant": "Ga", "codopant": "Y", "share": 50}, "added_cations_1e14_per_cm2": {"Ga": 3.63, "Y": 3.63}, "method": "Learned potentials made this structure. NEP89 quenched the two films, and PET-MAD relaxed them, and then, with every mass set to 25 u, melted the middle of the stack at 5000 K, held it at 3200 K for 4.5 ps, cooled it to 1400 K in 9 ps and then to 100 K, and relaxed it. r²SCAN at 500 eV (PAW, Γ point, dipole correction) then relaxed it for up to 12 steps, towards 0.12 eV/Å. Atoms tagged 0 stayed where the potentials put them, and those tagged 2 moved as one body. The undoped stacks' and crystalline oxides' values were calculated beforehand in the DFT code, with the same PAW files. A threshold shift is the vacuum step of a blank, which is the same stack with a layer of HfO₂, less this stack's.", "check_against_measurements": "This method missed its check: for six elements, differences between mean shifts were 0.32 V off, where 0.25 was allowed and predicting no change gives 0.44. That supports a large change's direction, and not its size. The other quantities are unchecked. No measured shift was compared for Ga. Measured with Y alone, in other stacks: −0.14 V for 0.1 nm of its oxide, and −0.22 V for 0.7 nm (Zheng et al., IEEE Transactions on Electron Devices, 2022).", "limits": "There is no silicon channel, gate metal or fixed charge, and the layer was put at the interface by hand. The potentials have no explicit long-range electrostatics. PET-MAD's energies favour large dipoles more than r²SCAN's do, so it probably exaggerates differences between layers. The slab's free faces can set its gap. The melt's height is fixed by an assumed volume for each oxide, which the added thickness mostly repeats.", "note": "This is one small glass. Its step scatters from glass to glass by 0.6 to 1.2 V, depending on the layer, so only the mean of many is a prediction. A state's shares are as the DFT code divides it among the atoms, and another division would give other shares.", "zero_of_the_shifts": "The blank only adds HfO₂ to HfO₂, which should shift nothing, yet its vacuum step lies 0.26 ± 0.05 V from that of the stack with no layer, for an unknown cause. So the zero of these shifts is unsure by about that much, and those from the blank were mostly more negative than the measured ones. This layer's mean shift is negative from the blank and positive from the stack with no layer, so the calculation doesn't show which way it moves a threshold.", "threshold_shift_of_all_cells_V": {"mean": -0.249, "standard_error": 0.071, "cells": 126, "mean_from_the_stack_with_no_layer": 0.009}, "r2SCAN": {"vacuum_step_hafnia_less_silica_eV": -1.298, "slab_gap_eV": 4.457, "highest_filled_state_shares": {"Si": 0.0, "O": 0.94, "Hf": 0.04, "Y": 0.01, "Ga": 0.01}, "lowest_empty_state_shares": {"Si": 0.0, "O": 0.44, "Hf": 0.51, "Y": 0.02, "Ga": 0.03}, "threshold_shift_V": -0.175, "largest_force_left_eV_per_angstrom": 0.103, "dopants": {"Ga": {"effective_coordination_number": 4.43, "oxygen_bond_angstrom": 1.897, "share_of_its_oxygens_on_Si": 0.13, "share_of_its_oxygens_on_Hf": 0.93}, "Y": {"effective_coordination_number": 5.14, "oxygen_bond_angstrom": 2.249, "share_of_its_oxygens_on_Si": 0.24, "share_of_its_oxygens_on_Hf": 0.76}}, "Si_O_Si_bridges": 43, "oxygens_on_one_Si": 10, "O_O_bonds": 0}, "structure_from_the_learned_potentials": {"cell_angstrom": [10.5, 10.5, 29.0], "elements": "Si Si O O O O O Si O O Si O O O Si O O O Si O O Si Si O O O O Si O O O O Si O Si O Si O Si O O O O O Si O Si Si Si O O Si Si O O O O O O Si O O O O O Si O Si Si O Si O O O O Hf O Hf Hf Hf O O O O O O Hf Hf Hf O O O Hf Hf Hf O O O O O Hf O O O O Hf Hf O O Hf O Hf O O O Hf Hf O O O Hf Hf O O Hf O Hf Hf O Hf O Hf O O O O O O O O O O O O O O O O O O O Y Ga O Ga Y O Y O Y Ga Ga O O", "tags": "00011101010000001100100100011011000111101101111110000000010110110001011022212212211211211212211211212222111122221212121212111122212211111111222211111111111111111111", "positions_angstrom": [[7.484, 8.54, 6.287], [7.099, 0.85, 6.276], [1.597, 6.34, 5.945], [4.961, 10.095, 11.976], [5.195, 4.005, 12.213], [8.762, 10.128, 12.17], [4.735, 9.194, 8.954], [1.489, 8.063, 10.988], [6.748, 2.186, 5.409], [0.428, 0.564, 11.004], [2.865, 2.581, 6.412], [6.34, 3.605, 7.52], [8.898, 7.745, 6.334], [1.711, 3.65, 5.975], [1.023, 4.974, 6.586], [5.766, 0.5, 7.175], [4.274, 6.23, 11.586], [7.286, 3.203, 13.825], [5.43, 6.338, 6.05], [4.28, 2.982, 5.772], [6.364, 1.741, 11.919], [6.027, 9.98, 8.426], [9.657, 0.68, 8.106], [9.992, 2.909, 11.494], [5.428, 6.012, 7.666], [2.886, 7.628, 7.902], [1.308, 4.886, 8.188], [4.928, 4.946, 10.883], [1.678, 6.644, 10.251], [9.919, 5.189, 6.394], [6.479, 0.258, 9.779], [10.148, 5.172, 10.401], [6.574, 5.019, 8.302], [10.076, 2.051, 8.9], [5.82, 3.424, 5.979], [1.832, 2.604, 10.336], [5.497, 0.756, 10.972], [4.855, 8.132, 13.776], [10.25, 4.482, 11.902], [6.456, 7.503, 5.621], [4.234, 1.55, 10.286], [1.176, 4.623, 12.641], [7.07, 8.876, 7.835], [2.045, 8.109, 12.505], [5.934, 2.822, 13.046], [6.265, 5.005, 9.912], [8.422, 4.307, 14.248], [4.973, 9.726, 13.572], [9.72, 9.954, 10.901], [3.097, 2.569, 8.011], [2.08, 8.963, 5.815], [1.762, 10.338, 6.646], [2.645, 7.499, 6.297], [8.332, 1.097, 7.295], [2.472, 10.2, 8.089], [7.482, 9.965, 5.475], [10.321, 6.966, 8.345], [2.527, 9.038, 10.27], [4.007, 6.961, 5.608], [0.612, 5.881, 9.308], [6.258, 10.352, 14.354], [2.395, 1.121, 5.891], [9.285, 10.12, 9.306], [3.842, 4.142, 9.982], [0.201, 0.15, 6.975], [9.241, 6.435, 7.224], [7.943, 5.784, 7.915], [0.307, 2.055, 10.388], [3.154, 8.936, 8.823], [10.449, 8.493, 10.983], [3.274, 2.683, 9.601], [5.884, 4.93, 5.323], [5.628, 4.135, 21.661], [5.63, 7.635, 21.654], [8.155, 0.641, 21.855], [0.227, 7.49, 19.55], [8.152, 7.64, 21.852], [4.371, 0.635, 23.238], [5.549, 0.623, 19.476], [9.621, 4.137, 23.25], [2.901, 7.632, 21.845], [9.543, 2.531, 19.734], [2.226, 9.604, 17.056], [0.381, 0.648, 21.657], [5.995, 10.062, 17.624], [1.578, 5.787, 20.069], [4.373, 4.133, 23.244], [8.095, 2.315, 18.094], [7.953, 9.471, 17.51], [5.661, 2.387, 23.618], [0.55, 1.305, 17.604], [0.377, 4.135, 21.667], [9.621, 7.638, 23.239], [0.456, 4.159, 16.125], [0.19, 4.142, 19.459], [3.222, 2.381, 23.673], [1.326, 9.41, 19.883], [9.553, 5.855, 19.186], [0.413, 9.39, 23.601], [8.756, 0.405, 18.752], [1.79, 9.386, 22.134], [0.379, 7.634, 21.656], [2.905, 0.638, 21.848], [3.222, 9.383, 23.659], [4.016, 4.463, 18.621], [0.115, 0.804, 19.497], [8.331, 5.782, 17.315], [8.819, 9.053, 15.757], [8.472, 5.893, 23.672], [9.625, 0.639, 23.241], [5.632, 0.645, 21.659], [1.785, 2.385, 22.147], [9.582, 3.773, 17.535], [5.661, 9.386, 23.606], [6.992, 2.302, 20.067], [7.037, 5.888, 22.143], [3.473, 6.789, 13.412], [8.153, 4.138, 21.864], [7.249, 4.327, 18.136], [3.223, 5.888, 23.669], [5.796, 7.742, 19.456], [7.04, 9.39, 22.142], [1.589, 2.419, 19.879], [3.452, 1.658, 17.213], [1.836, 0.908, 16.243], [1.616, 4.283, 17.904], [4.37, 7.632, 23.233], [1.785, 5.882, 22.146], [8.474, 9.388, 23.67], [5.763, 3.921, 19.51], [0.412, 5.89, 23.618], [7.037, 2.389, 22.149], [9.704, 8.507, 18.222], [9.638, 3.41, 14.836], [6.859, 9.402, 20.022], [6.024, 2.186, 17.929], [6.384, 5.894, 20.039], [3.995, 7.271, 18.657], [10.245, 6.037, 16.295], [3.559, 10.356, 14.257], [8.473, 2.388, 23.677], [5.661, 5.886, 23.61], [0.413, 2.385, 23.62], [2.902, 4.134, 21.861], [4.828, 2.358, 14.128], [3.449, 5.162, 14.422], [4.364, 2.248, 19.883], [2.156, 7.661, 14.891], [1.581, 7.286, 18.072], [7.886, 1.13, 16.355], [7.834, 5.278, 15.409], [2.838, 3.444, 13.506], [2.773, 5.84, 18.556], [1.742, 2.766, 15.262], [2.857, 8.887, 18.621], [0.487, 8.171, 16.267], [4.227, 9.608, 19.611], [8.518, 0.118, 14.302], [0.718, 10.25, 14.802], [5.497, 1.18, 16.096], [2.056, 9.274, 14.011], [3.061, 2.782, 18.669], [7.206, 7.457, 17.867], [9.005, 4.98, 12.862]]}, "structure_after_r2SCAN": {"cell_angstrom": [10.5, 10.5, 29.0], "elements": "Si Si O O O O O Si O O Si O O O Si O O O Si O O Si Si O O O O Si O O O O Si O Si O Si O Si O O O O O Si O Si Si Si O O Si Si O O O O O O Si O O O O O Si O Si Si O Si O O O O Hf O Hf Hf Hf O O O O O O Hf Hf Hf O O O Hf Hf Hf O O O O O Hf O O O O Hf Hf O O Hf O Hf O O O Hf Hf O O O Hf Hf O O Hf O Hf Hf O Hf O Hf O O O O O O O O O O O O O O O O O O O Y Ga O Ga Y O Y O Y Ga Ga O O", "tags": "00011101010000001100100100011011000111101101111110000000010110110001011022212212211211211212211211212222111122221212121212111122212211111111222211111111111111111111", "positions_angstrom": [[7.484, 8.54, 6.287], [7.099, 0.85, 6.276], [1.597, 6.34, 5.945], [5.052, 10.076, 11.862], [5.182, 3.989, 12.115], [8.78, 10.1, 12.036], [4.735, 9.194, 8.954], [1.545, 7.984, 10.976], [6.748, 2.186, 5.409], [0.48, 0.523, 10.934], [2.865, 2.581, 6.412], [6.34, 3.605, 7.52], [8.898, 7.745, 6.334], [1.711, 3.65, 5.975], [1.023, 4.974, 6.586], [5.766, 0.5, 7.175], [4.308, 6.25, 11.476], [7.227, 3.232, 13.775], [5.43, 6.338, 6.05], [4.28, 2.982, 5.772], [6.463, 1.781, 11.786], [6.027, 9.98, 8.426], [9.657, 0.68, 8.106], [10.015, 2.87, 11.474], [5.428, 6.012, 7.666], [2.886, 7.628, 7.902], [1.308, 4.886, 8.188], [4.94, 4.953, 10.808], [1.71, 6.583, 10.218], [9.919, 5.189, 6.394], [6.542, 0.283, 9.719], [10.141, 5.137, 10.346], [6.574, 5.019, 8.302], [10.076, 2.051, 8.9], [5.82, 3.424, 5.979], [1.869, 2.593, 10.366], [5.565, 0.774, 10.906], [5.074, 8.035, 13.618], [10.242, 4.457, 11.843], [6.456, 7.503, 5.621], [4.271, 1.565, 10.266], [1.149, 4.627, 12.608], [7.07, 8.876, 7.835], [2.152, 7.943, 12.463], [5.952, 2.809, 12.917], [6.302, 4.988, 9.9], [8.437, 4.273, 14.108], [5.161, 9.629, 13.43], [9.782, 9.899, 10.828], [3.097, 2.569, 8.011], [2.08, 8.963, 5.815], [1.762, 10.338, 6.646], [2.645, 7.499, 6.297], [8.332, 1.097, 7.295], [2.472, 10.2, 8.089], [7.482, 9.965, 5.475], [10.321, 6.966, 8.345], [2.539, 9.01, 10.274], [4.007, 6.961, 5.608], [0.61, 5.871, 9.288], [6.456, 10.28, 14.15], [2.395, 1.121, 5.891], [9.337, 10.061, 9.249], [3.841, 4.154, 9.925], [0.201, 0.15, 6.975], [9.241, 6.435, 7.224], [7.943, 5.784, 7.915], [0.334, 2.028, 10.37], [3.154, 8.936, 8.823], [10.515, 8.448, 10.986], [3.295, 2.681, 9.586], [5.884, 4.93, 5.323], [5.844, 3.904, 21.313], [5.846, 7.405, 21.306], [8.371, 0.411, 21.507], [0.441, 7.255, 19.237], [8.368, 7.409, 21.504], [4.587, 0.404, 22.89], [5.718, 0.427, 19.148], [9.837, 3.907, 22.902], [3.117, 7.401, 21.497], [9.762, 2.311, 19.433], [2.311, 9.482, 16.804], [0.597, 0.417, 21.309], [6.172, 9.963, 17.292], [1.806, 5.566, 19.717], [4.589, 3.902, 22.896], [8.31, 2.154, 17.793], [8.078, 9.249, 17.286], [5.877, 2.156, 23.27], [0.724, 1.207, 17.279], [0.593, 3.905, 21.319], [9.837, 7.408, 22.891], [0.591, 4.012, 15.793], [0.407, 3.916, 19.127], [3.438, 2.15, 23.325], [1.511, 9.184, 19.544], [9.754, 5.622, 18.962], [0.629, 9.159, 23.253], [8.992, 0.184, 18.413], [2.006, 9.155, 21.786], [0.595, 7.403, 21.308], [3.121, 0.408, 21.5], [3.438, 9.152, 23.311], [4.217, 4.274, 18.306], [0.329, 0.605, 19.156], [8.532, 5.662, 17.134], [8.975, 8.934, 15.538], [8.688, 5.662, 23.324], [9.841, 0.408, 22.894], [5.848, 0.415, 21.311], [2.002, 2.155, 21.799], [9.795, 3.613, 17.259], [5.877, 9.156, 23.258], [7.195, 2.072, 19.734], [7.253, 5.657, 21.796], [3.641, 6.691, 13.38], [8.369, 3.908, 21.516], [7.486, 4.138, 17.864], [3.439, 5.657, 23.322], [5.936, 7.517, 19.148], [7.256, 9.159, 21.794], [1.81, 2.209, 19.54], [3.635, 1.518, 16.872], [2.011, 0.78, 15.935], [1.823, 4.093, 17.541], [4.586, 7.402, 22.886], [2.001, 5.652, 21.798], [8.69, 9.158, 23.322], [5.96, 3.71, 19.171], [0.628, 5.659, 23.27], [7.253, 2.158, 21.801], [9.798, 8.167, 17.935], [9.655, 3.325, 14.598], [7.056, 9.174, 19.645], [6.205, 2.071, 17.639], [6.575, 5.679, 19.702], [4.175, 7.062, 18.274], [10.409, 5.887, 16.01], [3.764, 10.233, 14.17], [8.69, 2.157, 23.33], [5.877, 5.656, 23.262], [0.629, 2.154, 23.273], [3.118, 3.904, 21.513], [4.818, 2.238, 13.9], [3.532, 4.996, 14.261], [4.542, 2.034, 19.566], [2.418, 7.556, 14.822], [1.761, 7.092, 17.73], [8.078, 1.093, 16.058], [7.924, 5.265, 15.264], [2.878, 3.362, 13.202], [2.962, 5.633, 18.164], [1.808, 2.58, 14.902], [3.037, 8.674, 18.267], [0.584, 8.024, 16.003], [4.412, 9.38, 19.271], [8.726, 0.062, 14.152], [0.87, 10.097, 14.538], [5.669, 1.125, 15.803], [2.288, 9.149, 13.895], [3.266, 2.608, 18.342], [7.31, 7.274, 17.582], [8.96, 4.972, 12.722]]}, "run_times": ["melt and quench of 2 cells with the learned potential PET-MAD, 64 runs (164 atoms): 1,965 to 5,488 s each on 4 vCPUs (AMD EPYC, Intel Xeon).", "r²SCAN relaxation, 127 runs (164 atoms): 103 to 983 s each on 16 vCPUs (AMD EPYC, Intel Xeon).", "HSE06 single point, 4 runs (164 atoms): 441 to 606 s each on 16 vCPUs (AMD EPYC)."]}